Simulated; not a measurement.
{"material": "amorphous Si₈₇K₁₃ oxide", "family": "silicate glasses and oxynitrides", "design": {"base": "Si", "second": "K", "second_percent": 13, "third": null, "third_percent": 0, "fourth": null, "fourth_percent": 0, "nitrogen": 0}, "nominal_atomic_percent": {"K": 4.63, "O": 64.35, "Si": 31.02}, "method": "One cell of this glass, which learned potentials quenched from the melt and DFT then relaxed. One cell's values scatter about the glass's. Springs kept the hot anions from pairing. So fast a quench leaves more disorder than a real glass has, and the composition may really crystallise or unmix. VASP then calculated the cells in r²SCAN+rVV10 at one k-point, without spin. A cell counts as relaxed if no force is over 0.15 eV/Å. A learned potential proposes how the ions follow a strain or a field, and directions in which it slides are pinned. That can leave one cell's modulus a fifth too high. The moduli are Voigt's averages, an upper bound. Neighbours are counted within 1.32 times the cation's usual distance to its three nearest anions, and their means are over the cations. The mean bond length averages each kind of bond's median. The formation energy is from the elements' crystals and molecules, whose runs had their own cutoff and k-meshes, with no correction. The electrons' responses are plain r²SCAN's. The spectrum is of independent electrons on a finer mesh, with the empty bands raised by HSE06's shift. Tauc's line is fitted where α is 30,000 to 200,000 per cm, and no gap is given where it ends well below the cells' lowest transitions. The index is at 633 nm, from ε∞ in a finite field, with that spectrum's dispersion.", "check_against_measurements": {"summary": "Against measurements on dense films and bulk glasses of oxides and oxynitrides, this method's mean error, and its root-mean-square error in a change, were: density 1% low and 5% (45 cases); Young's modulus 18% low and 21% (29 cases); index 1% high and 3% (34 cases); dielectric constant κ 3% low and 37% (76 cases); Tauc gap 13% low and 23% (31 cases, and 1 with no value). Over amorphous materials of all sorts, they were 1% high and 2% for 50 bond lengths, and 1% high and 13% for 53 coordination numbers. No formation energy or thermal conductivity was compared.", "properties": {"density": {"bar": "met", "least_change_taken_as_resolved": "12%"}, "Young's modulus": {"bar": "missed, with an error in a change of 21% (23% among films), against a bar of 11% and 64% for predicting no change", "least_change_taken_as_resolved": "26%"}, "refractive index": {"bar": "missed, with an error in a change of 4.1% among films, against a bar of 3.5% and 19% for predicting no change", "least_change_taken_as_resolved": "7%"}, "dielectric constant κ": {"bar": "missed, with an error in a change of 37% (45% among films), against a bar of 15% and 90% for predicting no change", "least_change_taken_as_resolved": "45%"}, "Tauc gap": {"bar": "missed, with an error in a change of 23%, against a bar of 9% and 39% for predicting no change", "least_change_taken_as_resolved": "26%"}, "mean bond length": {"bar": "missed, with an error in a change of 2.7% among films, against a bar of 2% and 22% for predicting no change", "least_change_taken_as_resolved": "4%"}, "mean coordination number": {"bar": "missed, with an error in a change of 13% (15% among films), against a bar of 10% and 69% for predicting no change", "least_change_taken_as_resolved": "17%"}}}, "atoms_in_the_cell": {"K": 6, "O": 65, "Si": 31}, "density_g_per_cm3": 2.244, "youngs_modulus_gpa": 46.648, "mean_coordination": 4.486, "mean_bond_length_angstrom": 1.975, "formation_energy_ev_per_atom": -2.922, "static_dielectric_constant": 4.823, "refractive_index": 1.469, "tauc_gap_ev": 6.746, "bulk_modulus_gpa": 28.985, "shear_modulus_gpa": 18.936, "electronic_dielectric_constant": 2.133, "hse06_gap_between_levels_at_gamma_ev": 5.194, "failures": [], "structure_from_the_learned_potential": {"cubic_cell_side_angstrom": 11.736, "positions_angstrom": {"K": [[10.025, 9.484, 8.385], [11.034, 3.778, 1.766], [4.32, 2.262, 4.066], [2.111, 5.253, 4.239], [8.101, 5.747, 10.911], [5.566, 10.55, 1.777]], "O": [[3.135, 3.082, 11.434], [8.448, 4.414, 7.671], [9.75, 0.627, 3.966], [3.228, 5.686, 0.037], [11.716, 5.062, 6.226], [10.075, 6.566, 7.626], [0.728, 8.445, 10.025], [7.825, 11.286, 3.149], [5.203, 6.465, 1.74], [2.194, 9.788, 3.218], [6.333, 9.164, 5.065], [9.117, 1.034, 1.349], [6.544, 0.934, 8.863], [7.068, 0.613, 11.445], [0.684, 0.103, 7.656], [5.719, 8.137, 9.418], [7.681, 2.334, 3.18], [1.595, 9.265, 0.705], [9.517, 0.609, 10.496], [3.115, 8.038, 9.129], [7.683, 2.011, 6.717], [3.835, 3.34, 8.802], [3.506, 3.948, 6.09], [6.202, 4.532, 3.237], [7.283, 9.243, 7.518], [3.106, 10.895, 8.162], [11.386, 4.681, 8.827], [9.832, 8.264, 1.365], [8.625, 10.384, 5.578], [0.261, 2.477, 6.564], [1.675, 10.878, 10.418], [9.938, 7.112, 3.774], [8.795, 4.702, 3.609], [4.241, 10.162, 10.342], [10.13, 9.728, 3.532], [8.582, 10.342, 0.341], [5.113, 2.013, 6.873], [1.021, 4.41, 11.038], [8.027, 2.713, 10.154], [8.306, 6.28, 5.682], [0.105, 3.555, 4.075], [0.92, 2.381, 9.141], [3.729, 8.901, 5.115], [0.999, 6.76, 8.004], [1.208, 9.263, 7.575], [9.743, 2.152, 8.284], [9.769, 3.275, 5.8], [0.338, 8.049, 2.725], [6.387, 11.484, 6.494], [5.076, 6.795, 4.362], [5.502, 2.609, 10.67], [5.307, 7.618, 6.865], [7.487, 6.718, 8.152], [3.592, 0.952, 10.052], [9.188, 8.225, 10.511], [11.022, 10.012, 11.446], [7.389, 6.87, 3.248], [7.984, 4.136, 1.161], [4.207, 11.329, 3.897], [4.307, 7.998, 11.613], [1.957, 4.216, 1.841], [2.837, 7.466, 2.056], [2.631, 1.696, 7.251], [2.146, 10.854, 5.636], [10.616, 3.019, 10.649]], "Si": [[9.131, 10.839, 4.107], [2.321, 4.334, 0.34], [7.115, 10.102, 6.136], [0.211, 3.629, 9.905], [11.515, 5.764, 7.649], [0.816, 9.672, 11.097], [5.096, 8.104, 5.327], [9.515, 2.124, 9.885], [8.925, 2.952, 7.102], [3.953, 2.53, 10.193], [3.136, 11.2, 9.749], [5.932, 6.14, 3.144], [11.371, 3.562, 5.537], [4.316, 8.555, 10.101], [6.429, 7.927, 7.991], [1.739, 8.659, 2.195], [10.485, 8.301, 2.832], [8.612, 0.178, 0.055], [6.748, 1.714, 10.278], [1.084, 1.701, 7.655], [1.557, 8.107, 8.671], [6.408, 1.18, 7.256], [1.808, 10.741, 7.193], [8.6, 5.969, 7.24], [8.566, 1.036, 2.88], [9.634, 9.112, 11.705], [3.752, 2.895, 7.202], [7.671, 3.925, 2.664], [8.635, 6.226, 4.09], [3.851, 6.852, 0.932], [3.155, 10.318, 4.448]]}}, "structure_relaxed_by_dft": {"cubic_cell_side_angstrom": 11.665, "positions_angstrom": {"K": [[9.966, 9.382, 8.285], [10.944, 3.797, 1.784], [2.744, 2.206, 3.885], [2.116, 5.483, 4.281], [7.911, 5.726, 10.88], [5.502, 10.715, 1.757]], "O": [[3.1, 3.058, 11.392], [8.462, 4.36, 7.59], [9.776, 0.593, 3.934], [3.199, 5.662, 0.053], [11.645, 5.035, 6.147], [10.048, 6.532, 7.583], [0.707, 8.374, 9.95], [7.831, 11.177, 3.138], [5.216, 6.368, 1.723], [2.105, 9.717, 3.217], [6.301, 9.123, 5.021], [9.1, 0.995, 1.327], [6.497, 0.942, 8.781], [7.019, 0.639, 11.368], [0.698, 0.1, 7.665], [5.725, 8.101, 9.389], [7.695, 2.286, 3.193], [1.649, 9.19, 0.665], [9.459, 0.582, 10.396], [3.122, 7.999, 9.106], [7.686, 1.96, 6.627], [3.759, 3.392, 8.753], [3.32, 3.997, 6.07], [6.214, 4.495, 3.268], [7.244, 9.206, 7.479], [3.126, 10.803, 8.098], [11.369, 4.635, 8.768], [9.714, 8.189, 1.368], [8.596, 10.336, 5.576], [0.311, 2.484, 6.593], [1.661, 10.813, 10.329], [9.944, 7.02, 3.768], [8.8, 4.644, 3.573], [4.239, 10.127, 10.313], [10.132, 9.623, 3.549], [8.498, 10.257, 0.305], [5.124, 2.149, 6.848], [0.989, 4.399, 11.05], [7.992, 2.717, 10.05], [8.269, 6.241, 5.648], [0.302, 3.416, 4.068], [0.981, 2.361, 9.161], [3.686, 8.866, 5.097], [1.061, 6.685, 7.931], [1.218, 9.186, 7.514], [9.741, 2.12, 8.205], [9.78, 3.197, 5.698], [0.347, 7.926, 2.617], [6.299, 11.436, 6.429], [5.052, 6.77, 4.325], [5.468, 2.645, 10.579], [5.272, 7.579, 6.835], [7.456, 6.662, 8.107], [3.573, 0.971, 9.975], [9.136, 8.143, 10.416], [10.958, 9.928, 11.422], [7.386, 6.833, 3.225], [7.943, 4.049, 1.148], [4.097, 11.314, 3.838], [4.331, 7.954, 11.575], [1.988, 4.172, 1.906], [2.874, 7.421, 2.085], [2.666, 1.668, 7.22], [2.076, 10.818, 5.589], [10.556, 2.99, 10.595]], "Si": [[9.133, 10.746, 4.101], [2.312, 4.312, 0.391], [7.067, 10.07, 6.099], [0.228, 3.608, 9.885], [11.48, 5.718, 7.591], [0.813, 9.604, 11.019], [5.063, 8.073, 5.297], [9.47, 2.102, 9.798], [8.925, 2.899, 7.007], [3.913, 2.554, 10.122], [3.135, 11.142, 9.684], [5.934, 6.087, 3.139], [11.381, 3.51, 5.497], [4.325, 8.521, 10.073], [6.408, 7.881, 7.952], [1.746, 8.59, 2.159], [10.436, 8.21, 2.801], [8.556, 0.165, 0.032], [6.704, 1.731, 10.189], [1.128, 1.688, 7.671], [1.575, 8.04, 8.619], [6.359, 1.216, 7.171], [1.805, 10.67, 7.156], [8.576, 5.922, 7.199], [8.57, 0.999, 2.865], [9.554, 9.029, 11.625], [3.716, 2.943, 7.142], [7.639, 3.857, 2.662], [8.619, 6.161, 4.065], [3.869, 6.805, 0.948], [3.094, 10.268, 4.412]]}}, "run_times": ["melt and quench on the learned potential PET-MAD-S 1.6 (with VASP's single points, to correct its pressure), 6 runs (99 to 102 atoms): 6,713 to 7,919 s each on 4 vCPUs (AMD EPYC).", "r²SCAN+rVV10 relaxation in VASP, 6 runs (99 to 102 atoms): 317 to 1,344 s each on 16 vCPUs (AMD EPYC, Intel Xeon).", "r²SCAN response to a field in VASP, 4 runs (99 to 102 atoms): 854 to 1,623 s each on 16 vCPUs (AMD EPYC, Intel Xeon).", "r²SCAN response to a field in VASP (again, by damped steps, as the Born charges had missed their sum rule), 4 runs (99 to 102 atoms): 1,215 to 3,029 s each on 16 vCPUs (AMD EPYC, Intel Xeon).", "r²SCAN+rVV10 force constants in VASP, 4 runs (99 to 102 atoms): 513 to 680 s each on 16 vCPUs (AMD EPYC).", "r²SCAN+rVV10 elastic constants in VASP, 6 runs (99 to 102 atoms): 874 to 1,352 s each on 16 vCPUs (AMD EPYC, Intel Xeon).", "HSE06 levels in VASP, 4 runs (99 to 102 atoms): 148 to 213 s each on 16 vCPUs (AMD EPYC).", "r²SCAN optical spectrum in VASP, 4 runs (99 to 102 atoms): 396 to 865 s each on 16 vCPUs (AMD EPYC)."]}